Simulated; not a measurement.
{"formula": "Zr3Mn2Ni", "space_group": "P4/mmm", "property": "magnetic moments under pressure", "method": {"name": "r²SCAN, from cells of slightly less and more volume with the shape and atoms relaxed, at 0 K", "program": "dft", "known_error": "In our tests of r²SCAN on three strongly magnetic metals, the net moment's fall with pressure was within 12% of the measured one in two of them, but three times too small in YFe₂, and in 29 crystals whose d ln m/d ln V was 1 or more, another meta-GGA found no magnetic order in half, and typically differed by a factor of two in the rest."}, "notes": ["r²SCAN can give V, Cr or Mn moments that are too large, or that the real metal lacks, and may then make it far too soft. In one test, on ten metals in which a third or more of the atoms were of those elements and had at least 1 μB, three bulk moduli were 24 to 43% below the measured ones, and the rest within 18%.", "The remaining notes are on the crystal's structure and ground state.", "r²SCAN can give a metal moments that are too large, or that the real one lacks, and can choose the wrong order.", "r²SCAN's large moments on Mn made several metals' volumes over 5% too large in our tests."], "caution": "The crystal's structure or ground state is in some doubt; see the notes after the results.", "structure": {"cell": {"a": 3.086, "c": 11.335}, "sites": [["Zr", "1a", 0, 0, 0], ["Zr", "2g", 0, 0, 0.3499], ["Mn", "2h", 0.5, 0.5, 0.1768], ["Ni", "1d", 0.5, 0.5, 0.5]], "relaxed_in": "r²SCAN", "starting_structure": "a guess, made by putting other elements into a known structure and scaling its cell"}, "values": {"log_moment_slope_with_log_volume": 0.91, "hydrostatic_bulk_modulus_GPa": 97.2}, "ground_state": {"method": "r²SCAN", "program": "dft", "energy_above_hull_meV_per_atom": 109, "magnetic_order": "antiferromagnetic", "kind_of_order_is_decided_in_this_method": false}, "notes_on_the_results": {"notes": ["With 2% less and more volume (steps of 0.02 in ln V), and the shape and atoms relaxed, in the same magnetic order, the pressure changes by +2.02 and −1.87 GPa, which is a bulk modulus of 97.2 GPa. Each 1% of volume changes a by 0.34% and c by 0.33%.", "The integral of the spin density's size, which is 1.65 μB per atom, changes by −1.84% when squeezed and by +1.80% when stretched, so d ln m/d ln V is 0.91.", "The remaining notes are on the crystal's structure and ground state.", "The crystal's relaxation moved far from the starting structure.", "The magnetic order is undecided, since the lowest states are too close to rank with confidence."]}, "run_times": {"this_property": ["r²SCAN relaxation in a fixed cell, 5 runs (12 atoms, 484 k-points, spin-polarised): from 24 s (3 steps) to 1.7 min (4 steps) on 16 vCPUs, summing to 4.5 min."]}}